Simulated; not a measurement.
{"step": "PF* → F* + P*", "face": "Co(0001)", "about": "Part of a network of reactions for the thermal atomic layer deposition of Co on itself. The slab was cut from the crystal at rev-vdW-DF2's lattice (a = 2.478, c = 4.003 Å), and is 6.0 Å thick, with its lowest 50% of atoms held. It's a magnet in rev-vdW-DF2, with up to 1.7 μB on an atom, and the learned potentials that proposed its structures take no spin. In rev-vdW-DF2's tests of this slab with Cl, CO and an adatom, a finer k-mesh than the energies' moved an energy of adsorption by up to 0.02 eV (1.2%), a wider cell (where the site was the same) by 0.01 eV (0.7%), and more held layers by 0.02 eV (0.9%), where the percentages are of those energies' mean size. r²SCAN+rVV10 makes the clean slab a stronger magnet than rev-vdW-DF2 does (1.80 μB an atom against 1.67), and can stand apart on it: counted from CH₄ and H₂, it puts a C atom 0.67 eV higher, against at most 0.13 on the pure metals without spin.", "method": "Plane-wave PAW DFT in our DFT code. rev-vdW-DF2 made the structures and vibrations, from starts that learned potentials proposed, and r²SCAN+rVV10, optB88-vdW and RPBE are single points on those structures. optB88-vdW is close kin to rev-vdW-DF2, so their agreement shows little, and RPBE has no dispersion, so it binds large fragments too weakly. A star marks what is adsorbed. Each fragment is alone in its cell on a clean face, where a film that grows is crowded and rough. Energies are electronic, with no zero-point energy unless they say so. The slab is Co64, with its lowest 32 atoms held, in a cell of 0.85 nm² by 20 Å, with a dipole correction. Its k-mesh is 2×2 shifted for structures and 3×3 shifted for energies, which are extrapolated from a Gaussian smearing of 0.2 eV. Each energy had a search for lower electronic states. rev-vdW-DF2's also tested for a magnet, and the other methods have spin only where it found one. Wavenumbers are with the slab held still, so by the reduced mass the stretch of a bond to one of its atoms is too low, by up to about half where that atom is much the lighter. Reactants and products are each at their lowest found, and apart, from runs that aren't among those timed here. Atoms count as bonded within 1.22 times the sum of their covalent radii plus 0.1 Å, and hollows of different stacking aren't told apart.", "search": "The learned potential PET-MAD began 18 scans and 40 guesses with the bonds half made, and refined the lowest, which it also tried at 24 other places. Another learned potential climbed from 32 copies of the lowest tops. DFT tried 1 of the lowest paths, and a lower one may exist. Moves between sites and conformers are taken to be faster than the step. One calculator jumped between all these structures, which is the likely cause of any warning on its trajectory's energy.", "known_errors": ["Against 15 barriers of small molecules on Ru, Rh, Ir and NiAl, derived from measurements (three are those of functionals that match molecular beams, one of them RPBE), the mean absolute error was 0.41 eV (46% of the mean size) in rev-vdW-DF2, 0.50 (55%) in r²SCAN+rVV10, 0.35 (39%) in optB88-vdW and 0.16 (18%) in RPBE. On average rev-vdW-DF2 put the 7 from the gas 0.56 eV (77%) too low, the 5 splittings on the surface 0.29 eV (31%) too low and the 3 recombinations 0.28 eV (22%) too high. In rev-vdW-DF2, 29 differences between them of over 0.2 eV (0.87 on average) were 58% off, and 86% had the right sign. So rev-vdW-DF2 missed our pass mark (0.2 eV and 25%, with differences under 50% off and 85% right in sign). RPBE met it. Trends between faces are barely tested. No measured case had a halogen, a precursor or a large ligand, or was on Mo or a silicide.", "A random 162 steps were searched again on PET-MAD alone, about three times as hard and from another seed. In rev-vdW-DF2 its top was over 0.1 eV lower (about 14% of a typical barrier) in 24, and that much higher in 11. Only 10 of the lower ones were converged saddles that lead to the products, and those were at most 0.5 eV lower.", "As a test of the program alone, VASP made r²SCAN+rVV10 single points on the same structures for 1099 steps of smaller fragments without spin. Its barriers differed from our DFT code's by a mean 0.004 eV (0.6% of their mean size), and by at most 0.03."], "outcome": "The top is a saddle that was converged on DFT's forces, with a negative curvature along its mode. DFT relaxations from its two sides gave the structures before and after it. Those could stop at 0.05 eV/Å, so either may be a shelf and no true minimum.", "top_above_the_reactants_eV": {"rev-vdW-DF2": 0.77, "r²SCAN+rVV10": 0.78, "optB88-vdW": 0.7, "RPBE": 0.83, "range": "0.13 eV, 17% of their mean size (0.08 eV without RPBE)"}, "reaction_energy_eV": {"rev-vdW-DF2": -0.13, "r²SCAN+rVV10": -0.49, "optB88-vdW": -0.2, "RPBE": -0.01, "range": "0.48 eV, 231% of their mean size (0.36 eV without RPBE)", "signs": "too near zero to tell"}, "rates": {"about": "By transition-state theory, at kT/h over the highest in free energy of the top and the two sides, with no tunnelling, diffusion or count of equivalent paths. Where two fragments meet, a constant is per site, and is to be multiplied by both coverages. The adsorbate's atoms vibrate harmonically on a rigid slab, with imaginary modes and those under 50 cm⁻¹ raised to that, which understates the entropy of what is loosely bound.", "°C": [200, 300, 400], "forward": {"rev-vdW-DF2_zero_point_change_to_the_top_eV": -0.04, "rev-vdW-DF2_prefactor_over_the_top_at_300_°C_per_s": "9.8e+12", "log10_rate_constant_per_s": {"rev-vdW-DF2": [5.2, 6.6, 7.6], "r²SCAN+rVV10": [5.1, 6.5, 7.5], "optB88-vdW": [6.0, 7.2, 8.1], "RPBE": [4.6, 6.1, 7.2], "range": [1.4, 1.1, 0.9], "range_without_RPBE": [0.9, 0.7, 0.6]}}, "backward": {"rev-vdW-DF2_zero_point_change_to_the_top_eV": -0.02, "rev-vdW-DF2_prefactor_over_the_top_at_300_°C_per_s": "1.6e+13", "log10_rate_constant_per_s": {"rev-vdW-DF2": [3.8, 5.5, 6.7], "r²SCAN+rVV10": [-0.1, 2.3, 3.9], "optB88-vdW": [3.8, 5.5, 6.7], "RPBE": [4.5, 6.1, 7.2], "range": [4.6, 3.8, 3.3], "range_without_RPBE": [3.9, 3.2, 2.8]}}}, "in_rev-vdW-DF2": {"apart": {"PF*": "P to 3 Co", "F*": "F to 3 Co", "P*": "P to 3 Co"}, "along_the_path": {"before": {"eV_against_the_top_on_the_structures_mesh": -0.65, "parting_F1–P2_Å": 1.6, "bonded": "P to 3 Co"}, "top": {"eV_against_the_top_on_the_structures_mesh": 0.0, "parting_F1–P2_Å": 2.19, "bonded": "F to 1 Co; P to 4 Co"}, "after": {"eV_against_the_top_on_the_structures_mesh": -0.88, "parting_F1–P2_Å": 4.29, "bonded": "F to 3 Co; P to 3 Co"}}, "at_the_top": {"bonds_to_the_slab_Å": {"F1–Co(s)": [1.94], "P2–Co(s)": [2.12, 2.12, 2.51, 2.78]}, "own_bonds_Å": {"F1–P2": 2.19}, "bader_charge_e": -0.54, "bader_charges_e": {"F1": -0.66, "P2": 0.11}, "work_function_eV": {"clean": 5.21, "with_it": 5.53}, "d_band_centre_of_the_bonded_atoms_when_clean_eV": -1.39, "moment_of_the_cell_μB": {"clean": 106.89, "with_it": 105.36}, "largest_move_of_a_slab_atom_Å": 0.14, "wavenumbers_cm-1": "191i 71 87 227 344 365", "structure_Å": "F1 0.00 0.00 2.07; P2 -1.86 -1.07 1.65; Co(s) 0.17 0.09 0.14; Co(s) -3.54 -2.05 0.06; Co(s) -2.34 0.16 -0.01; Co(s) -1.03 -2.12 -0.01"}}, "run_times": ["a search for a fragment's poses with the learned potential PET-MAD (66 atoms): 167 s on 16 vCPUs (AMD EPYC).", "a search for a step's saddles with the learned potential PET-MAD (66 atoms): 993 s on 16 vCPUs (Intel Xeon).", "rev-vdW-DF2 search for a saddle and its ends in our DFT code, with the learned potential PET-MAD choosing the steps (66 atoms): 1,165 s on 16 vCPUs (Intel Xeon).", "rev-vdW-DF2 relaxation of a slab in our DFT code (64 atoms): 82 s on 16 vCPUs (Intel Xeon).", "rev-vdW-DF2 single point on a slab in our DFT code, with a search for lower electronic states, 3 runs (64 to 66 atoms): 144 to 186 s each on 16 vCPUs (AMD EPYC, Intel Xeon).", "r²SCAN+rVV10 single point on a slab in our DFT code, with a search for lower electronic states, 2 runs (64 to 66 atoms): 273 to 359 s each on 16 vCPUs (AMD EPYC, Intel Xeon).", "optB88-vdW single point on a slab in our DFT code, with a search for lower electronic states, 2 runs (64 to 66 atoms): 120 to 278 s each on 16 vCPUs (AMD EPYC, Intel Xeon).", "RPBE single point on a slab in our DFT code, with a search for lower electronic states, 2 runs (64 to 66 atoms): 286 to 363 s each on 16 vCPUs (Intel Xeon).", "searches for saddles and their ends with a learned potential, and not DFT (66 atoms): 19 s on one shared H100.", "rev-vdW-DF2 force constants of an adsorbate by finite differences in our DFT code (66 atoms): 182 s on 16 vCPUs (AMD EPYC)."]}